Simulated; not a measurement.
{"formula": "WC", "space_group": "P-6m2", "property": "plasma frequency and Fermi velocity", "method": {"name": "r²SCAN", "program": "The DFT code and BoltzTraP2 26.3.1", "known_error": "In our tests on 28 metals, its plasma frequencies missed the measured ones by 13% in the median and were mostly too high, most of all in the magnets Fe and FeSn, at 1.7 and 2.6 times the measured."}, "notes": ["BoltzTraP2 interpolated the bands from 624 irreducible k-points. The sums over the Fermi surface are at 300 K, without spin–orbit coupling. The plasma frequency is Drude's, unscreened. All electrons are taken to have one mean free path λ, which isn't calculated. Correlations that make electrons heavier are left out."], "values": {"plasma_frequency_eV": 3.16, "rms_fermi_velocity_1e5_m_per_s": 5.42, "resistivity_times_mean_free_path_1e-16_ohm_m2": 28.1, "lowest_plasma_frequency_eV": 3.15, "highest_plasma_frequency_eV": 3.16, "resistivity_times_mean_free_path_along_best_axis_1e-16_ohm_m2": 26.8, "resistivity_times_mean_free_path_along_worst_axis_1e-16_ohm_m2": 31.2}, "structure": {"cell": {"a": 2.912, "c": 2.836}, "sites": [["W", "1a", 0, 0, 0], ["C", "1d", "1/3", "2/3", 0.5]], "relaxed_in": "r²SCAN", "starting_structure": "a measured one from the Crystallography Open Database"}, "ground_state": {"method": "r²SCAN", "program": "dft", "energy_above_hull_meV_per_atom": 0, "magnetic_order": "none"}, "notes_on_the_results": {"notes": ["The plasma frequency is 3.16 eV in the ab plane and 3.15 along c, with a root mean square of 3.16.", "The resistivity times λ is 26.8 × 10⁻¹⁶ Ω m² in the ab plane and 31.2 along c, with a harmonic mean of 28.1."]}, "run_times": {"this_property": ["r²SCAN single point with band energies, 3 runs (2 atoms, 14×14×14 k-mesh): from 3 s (bands at 320 k-points) to 5 s (bands at 624 k-points) on 4 vCPUs (AMD EPYC), summing to 12 s.", "BoltzTraP2, band interpolation and Boltzmann transport, 2 runs (2 atoms, 2 bands): 6 s (270 irreducible k-points) and 7 s (624 irreducible k-points) on 4 vCPUs (Intel Xeon).", "Together these used 1.7 vCPU-minutes."]}}